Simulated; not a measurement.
{"formula": "AuAsTe", "space_group": "Cm", "property": "plasma frequency and Fermi velocity", "method": {"name": "r²SCAN+rVV10", "program": "The DFT code and BoltzTraP2 26.3.1", "known_error": "In our tests on 28 metals, its plasma frequencies missed the measured ones by 13% in the median and were mostly too high, most of all in the magnets Fe and FeSn, at 1.7 and 2.6 times the measured."}, "notes": ["BoltzTraP2 interpolated the bands from 1037 irreducible k-points. The sums over the Fermi surface are at 300 K, without spin–orbit coupling. The plasma frequency is Drude's, unscreened. All electrons are taken to have one mean free path λ, which isn't calculated. Correlations that make electrons heavier are left out."], "structure": {"cell": {"a": 7.924, "b": 6.164, "c": 6.311, "beta": 107.96}, "sites": [["Au", "4b", 0, 0.2493, 0], ["As", "4b", 0.1866, 0.2993, 0.7375], ["Te", "4b", 0.3256, 0.2548, 0.3121]], "relaxed_in": "r²SCAN+rVV10", "starting_structure": "a calculated one from the Alexandria database"}, "values": {"plasma_frequency_eV": 5.33, "rms_fermi_velocity_1e5_m_per_s": 9.15, "resistivity_times_mean_free_path_1e-16_ohm_m2": 17.2, "lowest_plasma_frequency_eV": 4.1, "highest_plasma_frequency_eV": 6.09, "resistivity_times_mean_free_path_along_best_axis_1e-16_ohm_m2": 14.9, "resistivity_times_mean_free_path_along_worst_axis_1e-16_ohm_m2": 24.0}, "ground_state": {"method": "r²SCAN+rVV10", "program": "dft", "energy_above_hull_meV_per_atom": 63, "magnetic_order": "none"}, "notes_on_the_results": {"notes": ["The plasma frequency is 6.09 eV along b, 5.59 along [10−1] and 4.10 at 12° from [101], with a root mean square of 5.33. On their own k-mesh, these sums have 0.32 states per eV and atom at the Fermi level.", "The resistivity times λ is 14.9 × 10⁻¹⁶ Ω m² along [10−1], 15.2 along b and 24.0 at 13° from [101], with a harmonic mean of 17.2."]}, "run_times": {"this_property": ["r²SCAN+rVV10 single point with band energies, 5 runs (6 atoms, 320 k-points): from 13 s to 38 s (both of those: bands at 320 k-points) on 16 vCPUs, summing to 1.8 min.", "BoltzTraP2, band interpolation and Boltzmann transport, 3 runs (6 atoms, 4 bands): from 8 s (413 irreducible k-points) to 13 s (1,037 irreducible k-points) on 4 vCPUs (Intel Xeon), summing to 30 s.", "Together these used 31 vCPU-minutes."]}}